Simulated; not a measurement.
{"pair": "Na–Pd", "atomic_numbers": [11, 46], "series": ["Short-range repulsion between Na and another atom", "Short-range repulsion between Pd and another atom"], "about": "The energy of two neutral atoms as they're pushed together, over that of the separate atoms in the same method. It sets how an ion scatters and slows in plasma etching, sputtering and implantation. Each value is that of the lowest electronic state found with the nuclei at rest. A real collision can be too fast to stay in that state, and can eject electrons, and in a solid the neighbours change the last few eV.", "method": "All-electron calculations in PySCF, spin-unrestricted, with scalar relativity (spin-free X2C), Gaussian nuclei, density fitting and no spin–orbit coupling. The basis is Dyall's uncontracted all-electron triple-zeta one, to which we added even-tempered diffuse functions, and d and f functions in its gaps. It has no counterpoise correction. Of the functionals, r²SCAN is the main one, and only ωB97M-V has a term for dispersion.", "search": "At each distance r²SCAN searched the spins and the numbers of filled σ, π, δ and φ orbitals, in the like double-zeta basis, with real orbitals and the symmetry C2v. It moved one electron at a time, tried the neighbouring distances' configurations and orbitals, and tried opposite spins on the two atoms. The other methods ranked up to twelve of its configurations within 2 eV of its lowest, in that basis. Its own lowest few and each of theirs were then run in the triple-zeta basis, where each method gives its lowest. They all start from r²SCAN's orbitals, so they can miss a state that it puts higher or lacks, as where Hartree–Fock would part the two spins further, or slide into another of the same symmetry. No solution's stability was tested, so one may be a saddle point, and too high. For each free atom, up to eight within 2 eV were run in every method. A d-block atom was also run from every high-spin filling of its s and d orbitals, and of their hybrids. Under about 100 eV, Hartree–Fock then made a like search of its own for the pair, and gives the lower of its two results. MP2 and CCSD(T) weren't run on that search's states.", "correlated_methods": "CCSD(T) is unrestricted MP2 in the triple-zeta basis, plus the difference between CCSD(T) and MP2 in the double-zeta one, without its highest empty orbitals. For the pair it's the lowest over the configurations that are lowest in r²SCAN, ωB97M-V or MP2. A run with an amplitude over 0.6 has broken down, and isn't counted, for the pair or for an atom. CCSD(T) also needs the same Hartree–Fock determinant in both bases. So under 100 eV it isn't given where a jump in the difference between their MP2 correlation energies suggests otherwise, as at about 0.2% of points. MP2 and CCSD(T) correlate the outer 27 of the 57 electrons, and are given only at distances where a gap still lies between those and the rest. In MP2 tests of four heavy pairs that freeze shallow shells, that raised the repulsion by up to 4% at 20 to 110 eV, and by up to 16% at a few eV.", "formulas": "ZBL, Kr–C and Molière aren't calculations of this pair. They're the general screened Coulomb formulas that simulators of sputtering and implantation use, with the last two on Firsov's screening length, as in SDTrimSP's manual (Mutzke et al., report IPP 2019-02).", "numerical_checks": "A sample of 89 pairs was searched again, about twice as widely. Atoms with open d shells are the hardest to search, and there is one such atom in 39 of those pairs, and two in 14. Of the sample's 1845 distances, the second search was over 0.05 eV lower at 5 (at worst by 0.08 eV, for Mg–La at 2.2 Å, or 4% of its energy of 2.11 eV), and the first at 4 (at worst by 0.12 eV, for Br–Zr at 2 Å, or 7.1% of its energy of -1.67 eV). At 24 test geometries of 12 pairs, a much finer grid, exact integrals on the same density, and dropping fewer nearly dependent functions each moved r²SCAN's repulsion by at most 0.004 eV, and at most 0.7%.", "lab_check": "This sort of pair hasn't been checked against measurements, which we have only for pairs of noble gases. Pairs of noble gases missed our check against 26 curves of 14 pairs, which were fitted to the scattering of fast beams between 1954 and 1974, and mostly come from one review (Leonas, Sov. Phys. Usp. 15, 266 (1973)). At the middles of those curves, from 0.4 to 78 eV, r²SCAN's closest approach is off by a mean 5.4% (the mark was 5%, the signed mean is +3.7% and the worst 13%), CCSD(T)'s by 5.4% and the ZBL formula's by 9.7%. In its changes between pairs, of a mean 0.61 Å, r²SCAN is off by 21% (the mark was a third), with the right sign in 219 of the 222 over 0.1 Å.", "doubts": ["Some of these results are doubtful; see the notes after them."], "free_atoms_in_r²SCAN": {"Na": {"spin": 1, "highest_filled_level_eV": -3.11}, "Pd": {"spin": 0, "highest_filled_level_eV": -4.03, "spin_in_other_methods": {"Hartree–Fock": 2}}}, "energies_eV": [{"distance_Å": 0.2, "r²SCAN": 9328.5, "LDA": 9313.3, "PBE0": 9326.2, "ωB97M-V": 9330.4, "Hartree–Fock": 9337.9, "MP2": 9335.8, "CCSD(T)": 9336.0, "ZBL": 9244.1, "Kr–C": 9109.4, "Molière": 8839.1}, {"distance_Å": 0.25, "r²SCAN": 5729.1, "LDA": 5717.3, "PBE0": 5727.4, "ωB97M-V": 5730.7, "Hartree–Fock": 5734.9, "MP2": 5733.5, "CCSD(T)": 5733.6, "ZBL": 5723.3, "Kr–C": 5687.6, "Molière": 5633.1}, {"distance_Å": 0.3, "r²SCAN": 3744.1, "LDA": 3734.0, "PBE0": 3743.0, "ωB97M-V": 3745.8, "Hartree–Fock": 3749.1, "MP2": 3747.5, "CCSD(T)": 3747.5, "ZBL": 3748.8, "Kr–C": 3757.4, "Molière": 3833.3}, {"distance_Å": 0.35, "r²SCAN": 2588.3, "LDA": 2579.0, "PBE0": 2587.5, "ωB97M-V": 2590.1, "Hartree–Fock": 2593.5, "MP2": 2591.4, "CCSD(T)": 2591.5, "ZBL": 2560.3, "Kr–C": 2583.5, "Molière": 2730.8}, {"distance_Å": 0.4, "r²SCAN": 1862.9, "LDA": 1854.5, "PBE0": 1862.3, "ωB97M-V": 1864.3, "Hartree–Fock": 1868.9, "MP2": 1865.6, "CCSD(T)": 1865.6, "ZBL": 1806.6, "Kr–C": 1831.0, "Molière": 2010.1}, {"distance_Å": 0.45, "r²SCAN": 1353.0, "LDA": 1346.1, "PBE0": 1352.3, "ωB97M-V": 1354.1, "Hartree–Fock": 1357.0, "MP2": 1354.8, "CCSD(T)": 1354.5, "ZBL": 1308.8, "Kr–C": 1329.3, "Molière": 1515.4}, {"distance_Å": 0.5, "r²SCAN": 987.8, "LDA": 982.1, "PBE0": 987.1, "ωB97M-V": 988.7, "Hartree–Fock": 990.2, "MP2": 988.9, "CCSD(T)": 988.3, "ZBL": 968.9, "Kr–C": 984.6, "Molière": 1162.9}, {"distance_Å": 0.6, "r²SCAN": 554.0, "LDA": 550.1, "PBE0": 553.7, "ωB97M-V": 554.9, "Hartree–Fock": 555.1, "MP2": 555.2, "CCSD(T)": 554.4, "ZBL": 558.9, "Kr–C": 566.8, "Molière": 711.1}, {"distance_Å": 0.7, "r²SCAN": 330.8, "LDA": 327.0, "PBE0": 330.7, "ωB97M-V": 331.5, "Hartree–Fock": 332.8, "MP2": 332.5, "CCSD(T)": 331.5, "ZBL": 339.6, "Kr–C": 343.3, "Molière": 450.0}, {"distance_Å": 0.8, "r²SCAN": 205.8, "LDA": 202.8, "PBE0": 205.7, "ωB97M-V": 206.5, "Hartree–Fock": 208.2, "MP2": 206.8, "CCSD(T)": 206.4, "ZBL": 214.4, "Kr–C": 216.1, "Molière": 291.4}, {"distance_Å": 0.9, "r²SCAN": 131.0, "LDA": 128.5, "PBE0": 130.9, "ωB97M-V": 131.7, "Hartree–Fock": 133.1, "MP2": 131.8, "CCSD(T)": 131.5, "ZBL": 139.5, "Kr–C": 140.2, "Molière": 191.9}, {"distance_Å": 1.0, "r²SCAN": 83.82, "LDA": 81.64, "PBE0": 83.88, "ωB97M-V": 84.65, "Hartree–Fock": 85.89, "MP2": 84.41, "CCSD(T)": 84.25, "ZBL": 92.96, "Kr–C": 93.02, "Molière": 128.0}, {"distance_Å": 1.1, "r²SCAN": 53.44, "LDA": 51.56, "PBE0": 53.66, "ωB97M-V": 54.4, "Hartree–Fock": 55.43, "MP2": 54.02, "CCSD(T)": 53.9, "ZBL": 63.21, "Kr–C": 62.84, "Molière": 86.29}, {"distance_Å": 1.2, "r²SCAN": 33.53, "LDA": 32.0, "PBE0": 33.86, "ωB97M-V": 34.53, "Hartree–Fock": 35.72, "MP2": 34.08, "CCSD(T)": 33.96, "ZBL": 43.75, "Kr–C": 43.05, "Molière": 58.65}, {"distance_Å": 1.3, "r²SCAN": 20.89, "LDA": 19.69, "PBE0": 21.3, "ωB97M-V": 21.84, "Hartree–Fock": 22.88, "MP2": 21.44, "CCSD(T)": 21.26, "ZBL": 30.77, "Kr–C": 29.82, "Molière": 40.14}, {"distance_Å": 1.4, "r²SCAN": 12.97, "LDA": 12.01, "PBE0": 13.43, "ωB97M-V": 13.87, "Hartree–Fock": 14.85, "MP2": 13.55, "CCSD(T)": 13.33, "ZBL": 21.95, "Kr–C": 20.84, "Molière": 27.63}, {"distance_Å": 1.5, "r²SCAN": 7.989, "LDA": 7.197, "PBE0": 8.463, "ωB97M-V": 8.839, "Hartree–Fock": 9.813, "MP2": 8.535, "CCSD(T)": 8.366, "ZBL": 15.87, "Kr–C": 14.67, "Molière": 19.12}, {"distance_Å": 1.6, "r²SCAN": 4.823, "LDA": 4.155, "PBE0": 5.288, "ωB97M-V": 5.604, "Hartree–Fock": 6.545, "MP2": 5.333, "CCSD(T)": 5.147, "ZBL": 11.61, "Kr–C": 10.39, "Molière": 13.29}, {"distance_Å": 1.8, "r²SCAN": 1.399, "LDA": 0.895, "PBE0": 1.8, "ωB97M-V": 2.043, "Hartree–Fock": 2.85, "MP2": 1.873, "CCSD(T)": 1.714, "ZBL": 6.432, "Kr–C": 5.281, "Molière": 6.495}, {"distance_Å": 2.0, "r²SCAN": -0.191, "LDA": -0.605, "PBE0": 0.161, "ωB97M-V": 0.381, "Hartree–Fock": 1.144, "MP2": 0.23, "CCSD(T)": 0.095, "ZBL": 3.702, "Kr–C": 2.725, "Molière": 3.213}, {"distance_Å": 2.2, "r²SCAN": -0.948, "LDA": -1.32, "PBE0": -0.612, "ωB97M-V": -0.4, "Hartree–Fock": 0.35, "MP2": -0.53, "CCSD(T)": -0.674, "ZBL": 2.2, "Kr–C": 1.421, "Molière": 1.606}], "closest_approach": {"about": "The turning point of a head-on collision with that energy in the centre-of-mass frame, by interpolating each method's energies.", "values": [{"energy_eV": 1, "distance_Å": {"r²SCAN": 1.838, "LDA": 1.79, "PBE0": 1.879, "ωB97M-V": 1.908, "Hartree–Fock": 2.026, "MP2": 1.888, "CCSD(T)": 1.871, "ZBL": 2.523, "Kr–C": 2.309, "Molière": 2.338}, "formulas'_errors_in_%_of_r²SCAN's_distance": {"ZBL": 37.3, "Kr–C": 25.6, "Molière": 27.2}, "of_the_methods_but_Hartree–Fock": {"spread_in_%_of_r²SCAN's_distance": 6.4, "against_ZBL": "all stop the atoms closer together"}}, {"energy_eV": 3, "distance_Å": {"r²SCAN": 1.686, "LDA": 1.654, "PBE0": 1.712, "ωB97M-V": 1.729, "Hartree–Fock": 1.788, "MP2": 1.717, "CCSD(T)": 1.706, "ZBL": 2.079, "Kr–C": 1.971, "Molière": 2.02}, "formulas'_errors_in_%_of_r²SCAN's_distance": {"ZBL": 23.3, "Kr–C": 16.9, "Molière": 19.8}, "of_the_methods_but_Hartree–Fock": {"spread_in_%_of_r²SCAN's_distance": 4.5, "against_ZBL": "all stop the atoms closer together"}}, {"energy_eV": 10, "distance_Å": {"r²SCAN": 1.454, "LDA": 1.436, "PBE0": 1.464, "ωB97M-V": 1.473, "Hartree–Fock": 1.495, "MP2": 1.466, "CCSD(T)": 1.462, "ZBL": 1.649, "Kr–C": 1.611, "Molière": 1.679}, "formulas'_errors_in_%_of_r²SCAN's_distance": {"ZBL": 13.4, "Kr–C": 10.8, "Molière": 15.5}, "of_the_methods_but_Hartree–Fock": {"spread_in_%_of_r²SCAN's_distance": 2.5, "against_ZBL": "all stop the atoms closer together"}}, {"energy_eV": 30, "distance_Å": {"r²SCAN": 1.224, "LDA": 1.213, "PBE0": 1.226, "ωB97M-V": 1.231, "Hartree–Fock": 1.239, "MP2": 1.228, "CCSD(T)": 1.227, "ZBL": 1.307, "Kr–C": 1.298, "Molière": 1.378}, "formulas'_errors_in_%_of_r²SCAN's_distance": {"ZBL": 6.8, "Kr–C": 6.1, "Molière": 12.6}, "of_the_methods_but_Hartree–Fock": {"spread_in_%_of_r²SCAN's_distance": 1.4, "against_ZBL": "all stop the atoms closer together"}}, {"energy_eV": 100, "distance_Å": {"r²SCAN": 0.96, "LDA": 0.955, "PBE0": 0.96, "ωB97M-V": 0.962, "Hartree–Fock": 0.965, "MP2": 0.962, "CCSD(T)": 0.961, "ZBL": 0.982, "Kr–C": 0.982, "Molière": 1.062}, "formulas'_errors_in_%_of_r²SCAN's_distance": {"ZBL": 2.2, "Kr–C": 2.2, "Molière": 10.6}, "of_the_methods_but_Hartree–Fock": {"spread_in_%_of_r²SCAN's_distance": 0.7, "against_ZBL": "all stop the atoms closer together"}}, {"energy_eV": 300, "distance_Å": {"r²SCAN": 0.72, "LDA": 0.718, "PBE0": 0.72, "ωB97M-V": 0.721, "Hartree–Fock": 0.721, "MP2": 0.721, "CCSD(T)": 0.72, "ZBL": 0.726, "Kr–C": 0.728, "Molière": 0.793}, "formulas'_errors_in_%_of_r²SCAN's_distance": {"ZBL": 0.9, "Kr–C": 1.2, "Molière": 10.2}, "of_the_methods_but_Hartree–Fock": {"spread_in_%_of_r²SCAN's_distance": 0.5, "against_ZBL": "all stop the atoms closer together"}}, {"energy_eV": 1000, "distance_Å": {"r²SCAN": 0.498, "LDA": 0.4971, "PBE0": 0.4979, "ωB97M-V": 0.4981, "Hartree–Fock": 0.4984, "MP2": 0.4982, "CCSD(T)": 0.4981, "ZBL": 0.4946, "Kr–C": 0.4973, "Molière": 0.53}, "formulas'_errors_in_%_of_r²SCAN's_distance": {"ZBL": -0.7, "Kr–C": -0.1, "Molière": 6.4}, "of_the_methods_but_Hartree–Fock": {"spread_in_%_of_r²SCAN's_distance": 0.2, "against_ZBL": "all stop the atoms farther apart"}}, {"energy_eV": 3000, "distance_Å": {"r²SCAN": 0.3292, "LDA": 0.3288, "PBE0": 0.3292, "ωB97M-V": 0.3293, "Hartree–Fock": 0.3295, "MP2": 0.3294, "CCSD(T)": 0.3294, "ZBL": 0.3286, "Kr–C": 0.3295, "Molière": 0.3356}, "formulas'_errors_in_%_of_r²SCAN's_distance": {"ZBL": -0.2, "Kr–C": 0.1, "Molière": 1.9}, "of_the_methods_but_Hartree–Fock": {"spread_in_%_of_r²SCAN's_distance": 0.2, "against_ZBL": "all stop the atoms farther apart"}}]}, "momentum_transfer_cross_section": {"about": "The classical scattering integral of 1 − cos θ over the impact area, at that energy in the centre-of-mass frame, by our own quadrature. A calculated curve counts only where it's positive, so the pair's attraction is left out. The nuclear stopping is the energy that the moving atom loses to one at rest, integrated over the impact area, and so is that area times half its loss in a head-on collision. It's for the elements' mean masses, and leaves out electronic stopping.", "values": [{"energy_eV": 100, "area_Å²": {"r²SCAN": 3.41, "LDA": 3.37, "PBE0": 3.41, "ωB97M-V": 3.42, "Hartree–Fock": 3.44, "MP2": 3.42, "CCSD(T)": 3.41, "ZBL": 3.62, "Kr–C": 3.62, "Molière": 4.18}, "formulas'_errors_in_%_of_r²SCAN's_area": {"ZBL": 6.2, "Kr–C": 6.2, "Molière": 22.8}, "nuclear_stopping": {"Na on Pd": {"energy_in_the_laboratory_eV": 122, "eV_Å²": {"r²SCAN": 121.0, "ZBL": 129.0}}, "Pd on Na": {"energy_in_the_laboratory_eV": 563, "eV_Å²": {"r²SCAN": 560.0, "ZBL": 595.0}}}}, {"energy_eV": 300, "area_Å²": {"r²SCAN": 2.01, "LDA": 2.0, "PBE0": 2.01, "ωB97M-V": 2.02, "Hartree–Fock": 2.02, "MP2": 2.02, "CCSD(T)": 2.02, "ZBL": 2.05, "Kr–C": 2.06, "Molière": 2.44}, "formulas'_errors_in_%_of_r²SCAN's_area": {"ZBL": 1.8, "Kr–C": 2.4, "Molière": 21.3}, "nuclear_stopping": {"Na on Pd": {"energy_in_the_laboratory_eV": 365, "eV_Å²": {"r²SCAN": 215.0, "ZBL": 219.0}}, "Pd on Na": {"energy_in_the_laboratory_eV": 1689, "eV_Å²": {"r²SCAN": 994.0, "ZBL": 1010.0}}}}, {"energy_eV": 1000, "area_Å²": {"r²SCAN": 1.0, "LDA": 0.995, "PBE0": 0.999, "ωB97M-V": 1.0, "Hartree–Fock": 1.0, "MP2": 1.0, "CCSD(T)": 1.0, "ZBL": 0.997, "Kr–C": 1.01, "Molière": 1.17}, "formulas'_errors_in_%_of_r²SCAN's_area": {"ZBL": -0.2, "Kr–C": 0.8, "Molière": 17.5}, "nuclear_stopping": {"Na on Pd": {"energy_in_the_laboratory_eV": 1216, "eV_Å²": {"r²SCAN": 355.0, "ZBL": 354.0}}, "Pd on Na": {"energy_in_the_laboratory_eV": 5629, "eV_Å²": {"r²SCAN": 1640.0, "ZBL": 1640.0}}}}, {"energy_eV": 3000, "area_Å²": {"r²SCAN": 0.474, "LDA": 0.472, "PBE0": 0.473, "ωB97M-V": 0.474, "Hartree–Fock": 0.474, "MP2": 0.474, "CCSD(T)": 0.474, "ZBL": 0.465, "Kr–C": 0.47, "Molière": 0.511}, "formulas'_errors_in_%_of_r²SCAN's_area": {"ZBL": -1.8, "Kr–C": -0.9, "Molière": 8.0}, "nuclear_stopping": {"Na on Pd": {"energy_in_the_laboratory_eV": 3648, "eV_Å²": {"r²SCAN": 505.0, "ZBL": 496.0}}, "Pd on Na": {"energy_in_the_laboratory_eV": 16887, "eV_Å²": {"r²SCAN": 2340.0, "ZBL": 2290.0}}}}]}, "electronic_states": {"about": "In r²SCAN. The screening is the energy as a share of the bare nuclei's repulsion. The spin is the excess of electrons with one spin over those with the other, or 2S. Where S² is well over S(S + 1), the determinant mixes several spin states, and its spin needn't be the true ground state's. Other methods' spins are given where their lowest configuration's differs. A dipole is positive if the second atom's end is. The next configuration's energy is over the lowest's, and is given only where one that was run lies within 1 eV. It has to differ in its numbers of σ, π, δ or φ electrons, or of doubly filled orbitals.", "values": [{"distance_Å": 0.2, "screening": 0.256, "electrons": "23 σ, 26 π, 8 δ", "spin": 3, "S²": 3.75, "highest_filled_level_eV": -5.04, "dipole_D": -0.65, "next_configuration_eV": 0.73, "starts_tried": 10}, {"distance_Å": 0.25, "screening": 0.197, "electrons": "23 σ, 26 π, 8 δ", "spin": 3, "S²": 3.75, "highest_filled_level_eV": -4.92, "dipole_D": -1.13, "next_configuration_eV": 0.69, "starts_tried": 10}, {"distance_Å": 0.3, "screening": 0.154, "electrons": "23 σ, 26 π, 8 δ", "spin": 3, "S²": 3.75, "highest_filled_level_eV": -4.81, "dipole_D": -1.54, "next_configuration_eV": 0.57, "starts_tried": 11}, {"distance_Å": 0.35, "screening": 0.124, "electrons": "23 σ, 26 π, 8 δ", "spin": 3, "S²": 3.75, "highest_filled_level_eV": -4.67, "dipole_D": -1.99, "spin_in_other_methods": {"LDA": 1}, "next_configuration_eV": 0.4, "starts_tried": 12}, {"distance_Å": 0.4, "screening": 0.102, "electrons": "24 σ, 25 π, 8 δ", "spin": 1, "S²": 0.78, "highest_filled_level_eV": -3.79, "dipole_D": -3.77, "spin_in_other_methods": {"Hartree–Fock": 3}, "next_configuration_eV": 0.2, "starts_tried": 12}, {"distance_Å": 0.45, "screening": 0.0836, "electrons": "25 σ, 24 π, 8 δ", "spin": 1, "S²": 0.76, "highest_filled_level_eV": -4.34, "dipole_D": 1.77, "next_configuration_eV": 0.77, "starts_tried": 8}, {"distance_Å": 0.5, "screening": 0.0678, "electrons": "25 σ, 24 π, 8 δ", "spin": 1, "S²": 0.76, "highest_filled_level_eV": -4.75, "dipole_D": 2.37, "next_configuration_eV": 0.42, "starts_tried": 14}, {"distance_Å": 0.6, "screening": 0.0456, "electrons": "24 σ, 25 π, 8 δ", "spin": 1, "S²": 1.87, "highest_filled_level_eV": -5.48, "dipole_D": 0.44, "spin_in_other_methods": {"LDA": 3, "PBE0": 3, "ωB97M-V": 3, "MP2": 3, "CCSD(T)": 3}, "next_configuration_eV": 0.58, "starts_tried": 17}, {"distance_Å": 0.7, "screening": 0.0318, "electrons": "24 σ, 25 π, 8 δ", "spin": 1, "S²": 1.0, "highest_filled_level_eV": -4.56, "dipole_D": -1.06, "next_configuration_eV": 0.74, "starts_tried": 14}, {"distance_Å": 0.8, "screening": 0.0226, "electrons": "24 σ, 25 π, 8 δ", "spin": 1, "S²": 0.77, "highest_filled_level_eV": -3.62, "dipole_D": -1.41, "next_configuration_eV": 0.5, "starts_tried": 13}, {"distance_Å": 0.9, "screening": 0.0162, "electrons": "24 σ, 25 π, 8 δ", "spin": 1, "S²": 0.76, "highest_filled_level_eV": -3.02, "dipole_D": -1.31, "next_configuration_eV": 0.15, "starts_tried": 8}, {"distance_Å": 1.0, "screening": 0.0115, "electrons": "25 σ, 24 π, 8 δ", "spin": 1, "S²": 0.76, "highest_filled_level_eV": -2.78, "dipole_D": 2.7, "next_configuration_eV": 0.06, "starts_tried": 6}, {"distance_Å": 1.1, "screening": 0.00807, "electrons": "25 σ, 24 π, 8 δ", "spin": 1, "S²": 0.75, "highest_filled_level_eV": -2.57, "dipole_D": 1.88, "next_configuration_eV": 0.32, "starts_tried": 6}, {"distance_Å": 1.2, "screening": 0.00552, "electrons": "25 σ, 24 π, 8 δ", "spin": 1, "S²": 0.75, "highest_filled_level_eV": -2.96, "dipole_D": -1.72, "starts_tried": 6}, {"distance_Å": 1.3, "screening": 0.00373, "electrons": "25 σ, 24 π, 8 δ", "spin": 1, "S²": 0.76, "highest_filled_level_eV": -3.3, "dipole_D": -2.81, "starts_tried": 6}, {"distance_Å": 1.4, "screening": 0.00249, "electrons": "25 σ, 24 π, 8 δ", "spin": 1, "S²": 0.76, "highest_filled_level_eV": -3.57, "dipole_D": -3.15, "starts_tried": 10}, {"distance_Å": 1.5, "screening": 0.00164, "electrons": "25 σ, 24 π, 8 δ", "spin": 1, "S²": 0.76, "highest_filled_level_eV": -3.75, "dipole_D": -3.24, "starts_tried": 13}, {"distance_Å": 1.6, "screening": 0.00106, "electrons": "25 σ, 24 π, 8 δ", "spin": 1, "S²": 0.76, "highest_filled_level_eV": -3.85, "dipole_D": -3.28, "starts_tried": 13}, {"distance_Å": 1.8, "screening": 0.000346, "electrons": "25 σ, 24 π, 8 δ", "spin": 1, "S²": 0.76, "highest_filled_level_eV": -3.92, "dipole_D": -3.42, "starts_tried": 13}, {"distance_Å": 2.0, "screening": -5.23e-05, "electrons": "25 σ, 24 π, 8 δ", "spin": 1, "S²": 0.77, "highest_filled_level_eV": -3.8, "dipole_D": -3.75, "next_configuration_eV": 0.88, "starts_tried": 14}, {"distance_Å": 2.2, "screening": -0.000286, "electrons": "25 σ, 24 π, 8 δ", "spin": 1, "S²": 0.77, "highest_filled_level_eV": -3.61, "dipole_D": -4.2, "next_configuration_eV": 0.71, "starts_tried": 14}]}, "convergence_with_the_basis": [{"distance_Å": 0.35, "r²SCAN_eV": {"double_zeta": 2616.5, "triple_zeta": 2588.3, "quadruple_zeta": 2585.6}, "triple_over_quadruple_in_%": 0.1}, {"distance_Å": 0.7, "r²SCAN_eV": {"double_zeta": 334.3, "triple_zeta": 330.8, "quadruple_zeta": 330.2}, "triple_over_quadruple_in_%": 0.2}, {"distance_Å": 1.2, "r²SCAN_eV": {"double_zeta": 33.85, "triple_zeta": 33.53, "quadruple_zeta": 33.49}, "triple_over_quadruple_in_%": 0.1}, {"distance_Å": 1.6, "r²SCAN_eV": {"double_zeta": 4.889, "triple_zeta": 4.823, "quadruple_zeta": 4.815}, "triple_over_quadruple_in_%": 0.2}], "against_VASP": {"about": "How close VASP's PAW files can come. These are other runs than those above: r²SCAN without spin and with Fermi smearing of 0.3 eV, for the pair and its atoms, so that both codes treat spin and occupations alike. The values are free energies. VASP had its PBE-made files, a cubic box of 11 Å and the stated cutoff. Its error is against PySCF with all electrons, and includes those of its frozen cores, its overlapping spheres, its cutoff and its box, and that of PySCF's basis. The box's reached 3.5% in tests with Cs, at 3 eV. VASP's error is given as a percentage only where the all-electron repulsion is over 3 eV. A null is a run that didn't converge or finish, as VASP's may not where its spheres overlap far.", "values": [{"distance_Å": 0.8, "all_electrons_eV": 205.8, "VASP_eV": {"Na and Pd at 400 eV": -12.04, "Na_pv and Pd_pv at 400 eV": 143.9, "Na_sv_GW and Pd_sv_GW at 900 eV": 291.6}, "error_in_%": {"Na and Pd at 400 eV": -105.9, "Na_pv and Pd_pv at 400 eV": -30.1, "Na_sv_GW and Pd_sv_GW at 900 eV": 41.7}}, {"distance_Å": 0.9, "all_electrons_eV": 131.0, "VASP_eV": {"Na and Pd at 400 eV": -8.97, "Na_pv and Pd_pv at 400 eV": 77.16, "Na_sv_GW and Pd_sv_GW at 900 eV": 169.3}, "error_in_%": {"Na and Pd at 400 eV": -106.8, "Na_pv and Pd_pv at 400 eV": -41.1, "Na_sv_GW and Pd_sv_GW at 900 eV": 29.3}}, {"distance_Å": 1.0, "all_electrons_eV": 83.8, "VASP_eV": {"Na and Pd at 400 eV": -4.51, "Na_pv and Pd_pv at 400 eV": 42.94, "Na_sv_GW and Pd_sv_GW at 900 eV": 98.84}, "error_in_%": {"Na and Pd at 400 eV": -105.4, "Na_pv and Pd_pv at 400 eV": -48.8, "Na_sv_GW and Pd_sv_GW at 900 eV": 17.9}}, {"distance_Å": 1.1, "all_electrons_eV": 53.46, "VASP_eV": {"Na and Pd at 400 eV": -0.244, "Na_pv and Pd_pv at 400 eV": 26.23, "Na_sv_GW and Pd_sv_GW at 900 eV": 58.88}, "error_in_%": {"Na and Pd at 400 eV": -100.5, "Na_pv and Pd_pv at 400 eV": -50.9, "Na_sv_GW and Pd_sv_GW at 900 eV": 10.2}}, {"distance_Å": 1.2, "all_electrons_eV": 33.75, "VASP_eV": {"Na and Pd at 400 eV": 2.72, "Na_pv and Pd_pv at 400 eV": 18.05, "Na_sv_GW and Pd_sv_GW at 900 eV": 35.93}, "error_in_%": {"Na and Pd at 400 eV": -91.9, "Na_pv and Pd_pv at 400 eV": -46.5, "Na_sv_GW and Pd_sv_GW at 900 eV": 6.5}}, {"distance_Å": 1.3, "all_electrons_eV": 21.19, "VASP_eV": {"Na and Pd at 400 eV": 4.081, "Na_pv and Pd_pv at 400 eV": 13.49, "Na_sv_GW and Pd_sv_GW at 900 eV": 22.31}, "error_in_%": {"Na and Pd at 400 eV": -80.7, "Na_pv and Pd_pv at 400 eV": -36.3, "Na_sv_GW and Pd_sv_GW at 900 eV": 5.3}}, {"distance_Å": 1.4, "all_electrons_eV": 13.26, "VASP_eV": {"Na and Pd at 400 eV": 4.214, "Na_pv and Pd_pv at 400 eV": 10.22, "Na_sv_GW and Pd_sv_GW at 900 eV": 14.0}, "error_in_%": {"Na and Pd at 400 eV": -68.2, "Na_pv and Pd_pv at 400 eV": -22.9, "Na_sv_GW and Pd_sv_GW at 900 eV": 5.6}}, {"distance_Å": 1.5, "all_electrons_eV": 8.245, "VASP_eV": {"Na and Pd at 400 eV": 3.636, "Na_pv and Pd_pv at 400 eV": 7.427, "Na_sv_GW and Pd_sv_GW at 900 eV": 8.823}, "error_in_%": {"Na and Pd at 400 eV": -55.9, "Na_pv and Pd_pv at 400 eV": -9.9, "Na_sv_GW and Pd_sv_GW at 900 eV": 7.0}}, {"distance_Å": 1.6, "all_electrons_eV": 5.039, "VASP_eV": {"Na and Pd at 400 eV": 2.753, "Na_pv and Pd_pv at 400 eV": 5.019, "Na_sv_GW and Pd_sv_GW at 900 eV": 5.498}, "error_in_%": {"Na and Pd at 400 eV": -45.4, "Na_pv and Pd_pv at 400 eV": -0.4, "Na_sv_GW and Pd_sv_GW at 900 eV": 9.1}}, {"distance_Å": 1.8, "all_electrons_eV": 1.538, "VASP_eV": {"Na and Pd at 400 eV": 0.978, "Na_pv and Pd_pv at 400 eV": 1.631, "Na_sv_GW and Pd_sv_GW at 900 eV": 1.788}}, {"distance_Å": 2.0, "all_electrons_eV": -0.107, "VASP_eV": {"Na and Pd at 400 eV": -0.271, "Na_pv and Pd_pv at 400 eV": -0.093, "Na_sv_GW and Pd_sv_GW at 900 eV": 0.018}}]}, "notes_on_the_results": {"doubts": ["At 0.7 Å a coupled-cluster amplitude is over 0.25, so one determinant describes the pair poorly, and MP2 and CCSD(T) are less sure there."]}, "run_times": ["a free atom's levels in PySCF, in r²SCAN and then Hartree–Fock, to choose its frozen core, 2 runs (1 atoms): 3 to 4 s each on 16 vCPUs (AMD EPYC).", "all-electron runs of a free atom in PySCF: a search of its configurations in r²SCAN, and then LDA, PBE0, ωB97M-V, Hartree–Fock, MP2 and CCSD(T), 2 runs (1 atoms): 14 to 96 s each on 16 vCPUs (AMD EPYC).", "all-electron runs of the pair at each distance in PySCF: a search of its configurations in r²SCAN, and then LDA, PBE0, ωB97M-V, Hartree–Fock, MP2 and CCSD(T) (2 atoms): 1,204 s on 32 vCPUs (AMD EPYC).", "a search of the pair's configurations, in all-electron Hartree–Fock in PySCF (2 atoms): 747 s on 16 vCPUs (AMD EPYC).", "all-electron runs of a free atom in PySCF, from each high-spin filling of its s and d orbitals: r²SCAN, LDA, PBE0, ωB97M-V, Hartree–Fock, MP2 and CCSD(T) (1 atoms): 70 s on 16 vCPUs (AMD EPYC).", "all-electron r²SCAN single points without spin in PySCF, of the pair and its atoms (2 atoms): 76 s on 16 vCPUs (AMD EPYC)."]}